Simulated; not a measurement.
{"formula": "La6AsP2Se3", "space_group": "C2/m", "property": "electric field gradients and quadrupole couplings", "method": {"name": "r²SCAN+rVV10", "program": "dft", "known_error": "In our tests on 74 crystals, 83 quadrupole couplings of various elements lay typically 10% from the measured ones, and within 25% four times in five, though small ones can be far off."}, "notes": ["The gradients are for atoms at rest. Vzz is the tensor's principal value of largest size. A coupling is the size of eQVzz/h, for the isotope's tabulated quadrupole moment Q (Stone, IAEA, INDC(NDS)-0833, 2021). A site's number counts its element's sites in the structure's order."], "caution": "Some of these results are doubtful; see the notes after them.", "structure": {"cell": {"a": 18.802, "b": 4.288, "c": 8.638, "beta": 103.72}, "sites": [["La", "4i", 0.1657, 0, 0.0946], ["La", "4i", 0.1706, 0, 0.5744], ["La", "4i", 0.4957, 0, 0.7527], ["As", "2a", 0, 0, 0], ["P", "4i", 0.3331, 0, 0.6665], ["Se", "2c", 0, 0, 0.5], ["Se", "4i", 0.3342, 0, 0.1668]], "relaxed_in": "r²SCAN+rVV10", "starting_structure": "a calculated one from the Alexandria database"}, "values": {"sites": {"La1": {"Vzz_1e21_V_per_m2": 0.24, "asymmetry": 0.73, "isotope": "139La", "quadrupole_coupling_size_MHz": 1.17, "highest_NQR_line_MHz": 0.237}, "La2": {"Vzz_1e21_V_per_m2": 0.35, "asymmetry": 0.08, "isotope": "139La", "quadrupole_coupling_size_MHz": 1.75, "highest_NQR_line_MHz": 0.375}, "La3": {"Vzz_1e21_V_per_m2": 0.25, "asymmetry": 0.52, "isotope": "139La", "quadrupole_coupling_size_MHz": 1.26, "highest_NQR_line_MHz": 0.262}, "As": {"Vzz_1e21_V_per_m2": 1.15, "asymmetry": 0.13, "Vzz_axis": "at 60° to its shortest bond (to La)", "isotope": "75As", "quadrupole_coupling_size_MHz": 8.68, "highest_NQR_line_MHz": 4.35}, "P": {"Vzz_1e21_V_per_m2": 0.45, "asymmetry": 0.1}, "Se1": {"Vzz_1e21_V_per_m2": -1.02, "asymmetry": 0.85}, "Se2": {"Vzz_1e21_V_per_m2": -0.96, "asymmetry": 0.1}}}, "ground_state": {"method": "r²SCAN+rVV10", "program": "dft", "energy_above_hull_meV_per_atom": 0, "magnetic_order": "none"}, "notes_on_the_results": {"notes": ["By Löwdin's projections, As's p orbital along the axis of Vzz holds 1.32 electrons, and the two across it 1.31 each on average. These counts move charge from anions to cations, so they compare only between sites with like neighbours, and to about 0.03 electron. In our tests an imbalance of under 0.2 electron followed the gradient poorly.", "At La1, La2, La3, P, Se1 and Se2, a coarser mesh of k-points may change the gradient by up to a quarter, or by 0.04 × 10²¹ V/m² where it is small.", "Where the asymmetry is near 1, Vzz's sign and axis say little."]}, "run_times": {"this_property": ["r²SCAN+rVV10 single point with electric field gradients, 2 runs (12 atoms): 20 s (288 k-points) and 28 s (600 k-points) on 16 vCPUs (AMD EPYC).", "r²SCAN+rVV10 single point (12 atoms, 288 k-points): 27 s on 16 vCPUs (AMD EPYC).", "Together these used 20 vCPU-minutes."]}}